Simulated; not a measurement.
{"formula": "Mg2PtAg", "space_group": "P4/mmm", "property": "optical response and colour of a metal", "method": {"name": "r²SCAN", "program": "dft", "known_error": "In our tests on 21 metals, its reflectance near 633 nm missed the measured one by 4 percentage points in the median, but by 19 to 28 in copper, TiN and AuAl₂, and in an earlier test by 38 in VN."}, "notes": ["The spectrum is that of independent particles, without local fields or spin–orbit coupling. The free electrons' damping isn't calculated, but taken as 0.1 eV. The transitions between bands are smeared by 0.1 eV, and their lifetimes, which would smooth peaks and dips, are left out.", "A reflectance is a flat surface's at normal incidence, and the colour is that of its mirror reflection in daylight. They and ε are means over polarisations. The film is free-standing and has that mean ε, and the sunlight is AM1.5G. The sphere is far smaller than the wavelength, and a value for a range is a mean over photon energy. The dip is the lowest clear local minimum from 390 to 750 nm, and its place is only rough.", "r²SCAN puts the filled d bands of Ag too high, so any transitions from them begin too low, in a true metal by some tenths of an eV.", "The lowest plasmon is taken as the first energy at which ε₁ rises through zero with an ε₂ under 2, or under 5 if that zero is sharp."], "structure": {"cell": {"a": 3.11, "c": 6.938}, "sites": [["Mg", "2g", 0, 0, 0.23], ["Pt", "1c", 0.5, 0.5, 0], ["Ag", "1d", 0.5, 0.5, 0.5]], "relaxed_in": "r²SCAN", "starting_structure": "a calculated one from the Open Quantum Materials Database"}, "values": {"unscreened_plasma_energy_of_free_electrons_eV": 7.52, "least_unscreened_plasma_energy_over_polarisations_eV": 7.32, "polarisation_of_plasmon_and_onset": "none, as they are those of the mean ε", "lowest_plasmon_eV": null, "interband_onset_eV": null, "reflectance_percent": {"450 nm": 69, "550 nm": 67, "633 nm": 76, "650 nm": 78}, "permittivity_at_633_nm": {"ε1": -14, "ε2": 9.4}, "dip_in_reflectance": {"wavelength_nm": 500, "reflectance_percent": 62}, "interband_ε2": {"0.5 eV": 54, "0.75 eV": 31, "1 eV": 23, "1.25 eV": 15, "1.5 eV": 14, "2 eV": 8.5, "3 eV": 6.2, "5 eV": 3.6}, "plasmonic_quality_−ε1/ε2_at_633_nm": 1.5, "colour_CIELAB": {"L*": 86, "a*": 7, "b*": 1, "C*": 7}, "sunlight_absorbed_by_an_opaque_piece_percent": 21, "daylight_through_a_10_nm_film_percent": 36, "width_of_hyperbolic_range_eV": 0.0, "absorption_of_a_small_sphere_in_water_um2_per_um3": {"400 to 700 nm": 20, "700 to 1350 nm": 2.5}, "mean_interband_ε2_from_800_to_2500_nm": 25}, "ground_state": {"method": "r²SCAN", "program": "dft", "energy_above_hull_meV_per_atom": 26, "magnetic_order": "none"}, "notes_on_the_results": {"notes": ["The free electrons' plasma energy is 7.52 eV (7.3 across c and 7.9 along c). The mean ε₁ first rises through zero at 7.89 eV, but with an ε₂ of 2.2 that is too damped to count as a plasmon. With such a loss a zero counts only if its width is under a fifth of its energy, and this one's width is more than that energy. The mean ε has no plasmon up to 24 eV. By axis, the lowest plasmons are: none under 8 eV (a zero at 7.81 eV is too damped) across c and 7.96 eV along c.", "Up to 8 eV, the mean ε₂ of the transitions between bands has a local peak of 11 at 2.6 eV. It is already over 1 at 0.3 eV, the lowest energy that is looked at, so no onset is given.", "At 633 nm, by axis, ε is −12 + 9.9i across c and −18 + 8.2i along c. Depending on the polarisation, it reflects 73% across c and 84% along c, a contrast of 11 points.", "Between 0.5 and 5 eV, a small sphere of it in water absorbs with its most prominent peak at 4.27 eV, where its cross-section for each volume is 110 μm² per μm³ and ε is −2.6 + 3.5i for the polarisation that absorbs most. The sphere's plasmon needs ε₁ near −3.5 and a small ε₂.", "From 7.81 eV to 7.95 eV, ε₁ is negative for one polarisation and positive for another. But to count as hyperbolic it has to be larger in size than ε₂ in both, and no such range is 0.05 eV wide. Within that stretch it comes nearest at 7.92 eV, where ε is 0.03 + 2.3i across c and −0.03 + 1.8i along c.", "The remaining notes are on the crystal's structure and ground state.", "The crystal lies 26 meV per atom above another structure of this formula, one from the Materials Project in space group Fm-3m."]}, "run_times": {"this_property": ["r²SCAN single point with independent-particle optics (4 atoms, 968 k-points, 484-point k-mesh for the optics, 56 bands, k·p interpolation between the k-points): 28 s on 4 vCPUs (AMD EPYC)."]}}